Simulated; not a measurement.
{"formula": "La2AuAlTe5", "space_group": "Cmc2_1", "property": "Bader charges", "method": {"name": "r²SCAN+rVV10, with Bader's analysis of the density", "program": "our DFT code", "known_error": "In our tests on over 100 crystals, our DFT code's and VASP's mean charges of an element differed by 0.01 e in the median, and by about 0.3 e at most, in perchlorates, where our DFT code's match a calculation with all the electrons."}, "notes": ["Sites are numbered by element in the order of the structure's list, and are given only where an element's atoms differ by 0.05 e or more.", "A Bader charge is not an oxidation state: in a salt it's usually smaller, and in an alloy it also counts how the atoms share the space.", "Our own script averages the atoms' charges, and gives any maximum of the density on a bond between two like atoms of a non-metal or metalloid to those atoms.", "The values leave out spin–orbit coupling.", "The remaining notes are on the crystal's structure and ground state.", "Without spin–orbit coupling, a narrow gap in r²SCAN+rVV10 of a compound of Sb, Te, Hg or Tl can be too wide as well as too narrow.", "With spin–orbit coupling a gap in r²SCAN+rVV10 is usually too narrow, so it needn't be nearer the real one than the gap without."], "structure": {"cell": {"a": 4.456, "b": 19.404, "c": 12.723}, "sites": [["La", "4a", 0, 0.1165, 0], ["La", "4a", 0, 0.1221, 0.3806], ["Au", "4a", 0, 0.2587, 0.5611], ["Al", "4a", 0, 0.4108, 0.2121], ["Te", "4a", 0, 0.0397, 0.6193], ["Te", "4a", 0, 0.3031, 0.341], ["Te", "4a", 0, 0.3165, 0.0425], ["Te", "4a", 0, 0.3671, 0.689], ["Te", "4a", 0, 0.492, 0.3893]], "relaxed_in": "r²SCAN+rVV10", "starting_structure": "a calculated one from the Alexandria database"}, "values": {"mean_charges_e": {"La": 1.73, "Au": -0.47, "Al": 1.94, "Te": -0.99}, "charges_of_unlike_sites_e": {"Te1": -1.23, "Te2": -1.06, "Te3": -0.61, "Te4": -0.82, "Te5": -1.2}, "mean_basin_volumes_Å3": {"La": 23.3, "Au": 25.4, "Al": 8.3, "Te": 38.9}}, "ground_state": {"method": "r²SCAN+rVV10", "program": "our DFT code", "energy_above_hull_meV_per_atom": 59, "magnetic_order": "none"}, "run_times": {"this_property": ["Our DFT code, r²SCAN+rVV10 single point with Bader charges (18 atoms, 80 k-points): 34 s on 16 vCPUs (AMD EPYC)."]}}